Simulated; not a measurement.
{"formula": "MnTiO3", "space_group": "R-3", "property": "the electronic and static permittivities, Born charges and optical vibrations at Γ", "method": {"name": "the dielectric response, starting from the crystal as relaxed in RPBE", "program": "our DFT code", "run_in": "RPBE", "as_run": ["Our DFT code calculated the response to a field and the vibrations at Γ by perturbation theory in RPBE, for the relaxed crystal, in its magnetic order."], "by_quantity": ["birefringence: RPBE, of the electrons alone, at long wavelengths; in size", "refractive index: RPBE, of the electrons alone, at long wavelengths"], "in_general": "Perturbation theory gives the electronic permittivity and, except in most magnets, the Born charges. Where it can't take the ground state's functional, another stands in. Harmonic vibrations give the ions' part. Against measurements, r²SCAN's electronic permittivity was typically 5% off (HSE06's 2%), at worst 31% high or 66% low, and the top frequency 3%. Across 120 crystals, r²SCAN's static permittivity was typically 4% off below 20, and 21% above. Our DFT code gives the electrons' response and force constants. A repeat uses VASP. Our own scripts take slopes where runs give only forces or Berry phases, impose symmetry and sum rules, find the modes, and apply Gonze and Lee's formulas."}, "notes": ["Our DFT code calculated the response to a field and the vibrations at Γ by perturbation theory in RPBE, for the relaxed crystal, in its magnetic order."], "structure": {"cell": {"a": 5.188, "c": 14.521}, "sites": [["Mn", "6c", 0, 0, 0.1423], ["Ti", "6c", 0, 0, 0.3541], ["O", "18f", 0.0132, 0.3724, 0.9223]], "relaxed_in": "RPBE", "starting_structure": "a measured one from the Crystallography Open Database"}, "values": {"electronic_permittivity": 7.6, "static_permittivity": 30.9, "refractive_index": 2.757, "birefringence": 0.186, "lowest_optical_vibration_at_Γ_in_cm⁻¹": 137, "highest_vibration_at_Γ_without_the_longitudinal_shift_in_cm⁻¹": 622, "highest_vibration_at_Γ_with_the_longitudinal_shift_in_cm⁻¹": 658}, "notes_on_the_results": {"notes": ["Electronic permittivity ε∞, with the ions held: 7.94 in the plane of a and b and 6.92 along c, with a mean of 7.60. Well below the gap and above the vibrations, the mean gives a refractive index of 2.757, and the birefringence is 0.186, with the lower index for a field along c.", "Born charges in e, as means over directions: Mn +2.72, Ti +5.09 (principal values +3.58, +5.84 and +5.84), O −2.60 (principal values −3.92, −2.52 and −1.36).", "Static permittivity, with the ions free and the cell held: 34.3 in the plane of a and b and 24.0 along c, with a mean of 30.9. Of the 23.3 that the ions add to the mean, 9.26 comes from the vibration at 243 cm⁻¹ (kinetic energy 70% O and 24% Ti), 4.49 from that at 187 cm⁻¹ (55% Mn and 43% O) and 3.56 from that at 180 cm⁻¹ (58% Mn, 22% O and 21% Ti). The polar vibrations' mean frequency, weighted by what each adds and taken over inverse squares, is 233 cm⁻¹.", "Optical vibrations at Γ, without the longitudinal shift, run from 137 to 622 cm⁻¹, and number 27. The lowest one's kinetic energy is 90% Mn, and the highest one's 94% O. With the field that a long polar wave brings, the highest frequency in any direction is 658 cm⁻¹, and that vibration's kinetic energy is 83% O and 17% Ti."]}, "run_times": {"this_calculation": ["Our DFT code, RPBE DFPT Γ-point phonons, permittivity and Born charges with their ground state (10 atoms, 162 k-points, 648-point k-mesh for the field's response in a reduced basis, spin-polarised): 3.8 min on 16 vCPUs (AMD EPYC)."]}}